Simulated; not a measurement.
{"property": "core-level binding energies and their shifts (XPS)", "surface": "Mo(110), with half a layer of O in threefold hollows (2×1)", "species": "F2 (fluorine), after a reaction on the surface. It is split into 2 × F (bonded to the surface's Mo). Within the adsorbate 1 F–F bond opened.", "structure_from": "r²SCAN+rVV10 in our DFT code relaxed it, after a search with a learned potential. That search was for the whole adsorbate and met this product on the way, so other products may lie lower, and the barrier to it wasn't calculated. In that functional it lies at -8.21 eV from the clean slab and the free adsorbate.", "series": ["Core levels of the products of the adsorption of fluorinating gases on Mo(110), with half a layer of O in threefold hollows (2×1), changing the gas", "Core levels of the products of the adsorption of F2 on metals with adsorbed O, changing the metal, with its usual cover of O", "Core levels of the products of the adsorption of F2 on the metals, nitrides and oxides that meet in selective deposition, changing the surface"], "slab": "The slab was cut from the bulk crystal, with 4 atomic layers. The lowest 2 are held at the bulk's places. Here its cell has 64 Mo, 8 O and 2 F in all, on 1.12 nm², which makes 0.89 of the added species per nm². The pattern of O is borrowed from W(110).", "definition": "A binding energy is the energy that takes one electron out of that atom's core shell, with the other electrons relaxed and the nuclei held, as in the main line of an X-ray photoelectron spectrum (XPS). It counts from the Fermi level. For a shift from a gas, the clean face's work function is added. A shift is this line less the other, so that a positive one is a higher binding energy. Its initial-state part is the change in the depth of the shell's Kohn–Sham level without a hole, and its final-state part is the rest, which is negative where the hole is better screened. Satellites, multiplets and vibrations are left out.", "method": "Plane-wave PAW DFT in VASP 6.6.1, in r²SCAN, RPBE and PBEsol, all on that one structure, with a cutoff of 450 eV, real-space projectors, Gaussian smearing of 0.15 eV, a Γ-centred 3×3 mesh, and the Coulomb kernel cut off across the vacuum. The PAW files are Mo_sv, O and F. Each energy is the difference of two self-consistent total energies, with and without the hole (ΔSCF). The hole is spherical and has no spin, and the rest of the core is frozen. The runs have no spin. The electron goes to the Fermi level. Our own classical correction, for a charge and its mirror image with the calculated dipole, takes out the repulsion of the hole's periodic images. Charges are Bader's, from critic2, and count the hole's own. They're only a rough guide to a shift, since a hole makes its atom's basin swell, and the border between two atoms of one element moves easily. So a species' gain of Bader electrons overstates what the hole draws from the slab, most of all where its atom is bonded to the surface. A bond here is a distance within about 0.4 Å of the sum of two covalent radii.", "scale": "The calculation gives only differences, so each functional is made to match one measured line of each element, which no shift depends on: F 1s at 694.31 eV in HF gas (as given by Beach, 1985); Mo 3d5/2 at 227.9 eV from the Fermi level in molybdenum (as given by the X-Ray Data Booklet).", "known_errors": "Our lab check was on faces of metals, clean and with atoms or small molecules. r²SCAN missed 19 measured shifts of the substrate's own top atoms by 0.07 eV on average, or 20% of their mean size (RPBE by 0.06 eV and PBEsol by 0.06 eV), and by 0.1 at most, and had the right sign in 15 of the 15 of 0.2 eV or more. It missed 34 binding energies by 0.20 eV on average, or 0.05% (RPBE by 0.26 eV and PBEsol by 0.27 eV), and by 0.7 at most. In a change of those from one species or surface to another it missed by 0.29 eV, or 23% of the changes' mean size. That met our own marks. It had no case like this one, with such a species on this sort of substrate, so these values' errors may be larger. On the molecules by which we chose the PAW files, r²SCAN's shifts differed on average from those of all-electron PySCF, whose whole core relaxes, by 0.03 eV for F (3%; 8 molecules; 0.01 eV in the final-state part alone) and 0.17 eV for Mo (3%; 4 molecules; 0.04 eV in the final-state part alone). In tests on Al, Cu or Ru, a line moved by 0.02 eV on average and 0.07 at most with the holes twice as far apart, at the same coverage (6 holes, in PBEsol); by 0.01 eV on average and 0.02 at most with a finer k-mesh (6 holes, in PBEsol); by 0.04 eV on average and 0.14 at most with a cutoff of 600 eV and exact projectors (6 holes, in r²SCAN). At the top of a tall species the holes' distance moved one by 0.11 eV. No thicker slab of a metal was tested. No shift of a surface species from a free molecule was checked against measurements, and such a one also has the error of the face's vacuum level. The lines are for this coverage, and include the field of the species in the other cells. In three PBEsol tests outside metals, a quarter of the coverage moved a line by 0.14 to 0.37 eV, or 14 to 27% of the species' change to the vacuum level. A line also depends on its structure: bonds 0.02 Å shorter moved one molecule's Hf 4f by 0.22 eV.", "substrate": {"about": "Its own lines are of a hole in a supercell of 64 atoms of the bulk crystal, at the slab's calculated lattice. The scales' crystals have lattices of their own, so even a pure metal's line can differ a little from the one that sets its scale.", "binding_energy_eV": {"Mo 3d5/2": {"r²SCAN": 227.9, "RPBE": 227.9, "PBEsol": 227.9}}, "clean_face's_work_function_eV": {"r²SCAN": 5.09, "RPBE": 4.9, "PBEsol": 5.16}, "work_function_with_the_species_in_r²SCAN_eV": 5.42}, "lines": [{"line": "F 1s", "atom": "F1", "which_is": "F, bonded to 3 Mo of the surface", "atoms_like_it_with_itself": 2, "bond_lengths_ang": {"surface Mo": [2.11, 2.27, 2.32]}, "height_over_the_clean_face's_outermost_heavy_atom_ang": 0.3, "binding_energy_eV": {"r²SCAN": 684.38, "RPBE": 684.34, "PBEsol": 684.48}, "shifts": [{"from": "free F2's F bonded to F", "eV": {"r²SCAN": -7.27, "RPBE": -7.43, "PBEsol": -7.21}, "initial-state_part_in_r²SCAN_eV": -2.37, "final-state_part_in_r²SCAN_eV": -4.9}], "in_r²SCAN": {"bader_charge_without_and_with_the_hole_e": [-0.71, -0.06], "species'_gain_of_bader_electrons_with_the_hole": 0.35, "correction_for_the_hole's_images_already_included_eV": -0.01}}, {"line": "Mo 3d5/2", "atom": "Mo2", "which_is": "surface Mo bonded to O and 10 Mo, and to F of the species", "atoms_like_it_with_itself": 4, "bond_lengths_ang": {"O": [2.05], "Mo": "2.54 to 3.25", "species F": [2.32]}, "height_over_the_clean_face's_outermost_heavy_atom_ang": -1.1, "binding_energy_eV": {"r²SCAN": 228.13, "RPBE": 228.08, "PBEsol": 228.08}, "shifts": [{"from": "the substrate's own line", "eV": {"r²SCAN": 0.23, "RPBE": 0.18, "PBEsol": 0.19}, "initial-state_part_in_r²SCAN_eV": 0.36, "final-state_part_in_r²SCAN_eV": -0.13}], "in_r²SCAN": {"bader_charge_without_and_with_the_hole_e": [0.53, 0.09], "range_of_the_like_atoms'_initial-state_shifts_from_this_one_eV": [0.0, 0.13], "correction_for_the_hole's_images_already_included_eV": 0.0}}, {"line": "Mo 3d5/2", "atom": "Mo3", "which_is": "surface Mo bonded to 2 O and 10 Mo, and to F of the species", "atoms_like_it_with_itself": 2, "bond_lengths_ang": {"O": [2.03, 2.06], "Mo": "2.68 to 3.21", "species F": [2.27]}, "height_over_the_clean_face's_outermost_heavy_atom_ang": -1.1, "binding_energy_eV": {"r²SCAN": 228.39, "RPBE": 228.34, "PBEsol": 228.34}, "shifts": [{"from": "the substrate's own line", "eV": {"r²SCAN": 0.49, "RPBE": 0.44, "PBEsol": 0.44}, "initial-state_part_in_r²SCAN_eV": 0.62, "final-state_part_in_r²SCAN_eV": -0.13}], "in_r²SCAN": {"bader_charge_without_and_with_the_hole_e": [0.77, 0.31], "correction_for_the_hole's_images_already_included_eV": 0.0}}], "agreement_of_the_functionals": {"shifts_whose_sign_they_agree_on": 3, "shifts_whose_sign_they_disagree_on": 0, "their_mean_span": "0.11 eV, or 4% of the shifts' mean size"}, "clean_face's_top_atoms'_binding_energies_in_r²SCAN_eV": ["Mo bonded to 2 O and 10 Mo, 1.1 Å deep: 228.29", "Mo bonded to O and 10 Mo, 1.2 Å deep: 228.05", "Mo bonded to 14 Mo, 3.4 Å deep: 228.01"], "structure": {"about": "In Å, with z along the outward normal. The atoms with lines are numbered, and the rest of the species and the slab's nearest atoms follow.", "cell_ang": [[10.891, 0.0, 0.0], [-3.63, 10.268, 0.0], [0.0, 0.0, 19.0]], "atoms": ["F1 0.00 0.00 0.00", "Mo2 0.21 1.80 -1.46", "Mo3 -1.49 -0.92 -1.45", "F -1.82 5.13 0.00", "O -2.88 0.03 -0.33", "O 1.72 2.56 -0.31", "O -1.99 -2.56 -0.31", "Mo -0.62 4.20 -1.46", "Mo 1.20 -0.94 -1.46", "Mo -3.30 4.21 -1.45", "Mo -1.61 6.93 -1.46", "Mo -2.41 1.66 -1.46", "O 0.80 5.11 -0.33", "O 2.62 -0.03 -0.33", "Mo 1.26 2.94 -3.65", "Mo -0.60 -3.48 -1.46", "Mo -2.38 -2.21 -3.67", "Mo -0.55 0.38 -3.67", "Mo -4.28 -0.82 -1.51", "Mo 3.10 1.60 -1.45", "O -4.70 5.16 -0.33", "Mo -1.48 2.94 -3.70", "O -0.09 7.70 -0.31", "Mo 2.20 4.18 -1.45", "Mo -3.28 0.37 -3.66", "Mo -3.39 -3.40 -1.52", "Mo 0.34 -2.19 -3.70", "Mo 2.16 0.37 -3.63"]}, "run_times": ["the ground state of a slab in VASP, in PBEsol and then RPBE and then r²SCAN (74 atoms): 1,423 s on 16 vCPUs (AMD EPYC).", "a core hole of a slab in VASP, in PBEsol and then RPBE and then r²SCAN, 3 runs (74 atoms): 2,007 to 2,594 s each on 16 vCPUs (AMD EPYC, Intel Xeon)."]}